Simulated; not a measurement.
{"material": "amorphous Ge₄₃Sb₂₅Se₃₂", "family": "selector and phase-change alloys", "design": {"base": "Ge", "second": "Se", "second_percent": 32, "third": "Sb", "third_percent": 25, "fourth": null, "fourth_percent": 0}, "nominal_atomic_percent": {"Ge": 43.0, "Sb": 25.0, "Se": 32.0}, "method": "One cell of this glass, which learned potentials quenched from the melt and DFT then relaxed. One cell's values scatter about the glass's. The melts were cooled under a load, which was chosen to bring six trial glasses near their measured densities. So fast a quench leaves more disorder than a real glass has, and the composition may really crystallise or unmix. VASP then calculated the cells in r²SCAN+rVV10 at one k-point, without spin. A cell counts as relaxed if no force is over 0.15 eV/Å. A learned potential proposes how the ions follow a strain or a field, and directions in which it slides are pinned. That can leave one cell's modulus a fifth too high. The moduli are Voigt's averages, an upper bound. Neighbours are counted within 0.4 Å of the sum of their covalent radii but not across four-membered rings, and their means are over the atoms. The mean bond length averages each kind of bond's median. The formation energy is from the elements' crystals and molecules, whose runs had their own cutoff and k-meshes, with no correction. The electrons' responses are plain r²SCAN's. The spectrum is of independent electrons on a finer mesh, with the empty bands raised by HSE06's shift. Tauc's line is fitted where α is 100,000 to 400,000 per cm. The index is at 1550 nm, from that spectrum alone. The index leaves out the defects' absorption, below the Tauc gap or under 0.25 eV in r²SCAN. A nearly gapless cell's index can be a fifth from the others'.", "check_against_measurements": {"summary": "Against measurements on chalcogenide films and glasses, this method's mean error, and its root-mean-square error in a change, were: density 3% low and 4% (32 cases, and 1 with no value); Young's modulus 14% low and 20% (32 cases); index 7% high and 11% (18 cases); dielectric constant κ 4% high and 24% (8 cases, and 2 with no value); Tauc gap 22% low and 29% (27 cases). Over amorphous materials of all sorts, they were 1% high and 2% for 50 bond lengths, and 1% high and 13% for 53 coordination numbers. Between like materials the Tauc gap did no better than predicting no change. There were too few cases to judge dielectric constant κ. No formation energy or thermal conductivity was compared.", "properties": {"density": {"bar": "met", "least_change_taken_as_resolved": "10%"}, "Young's modulus": {"bar": "missed, with an error in a change of 20%, against a bar of 13% and 44% for predicting no change", "least_change_taken_as_resolved": "22%"}, "refractive index": {"bar": "missed, with an error in a change of 11%, against a bar of 3.5% and 22% for predicting no change", "least_change_taken_as_resolved": "13%"}, "mean bond length": {"bar": "missed, with an error in a change of 2.7% among films, against a bar of 2% and 22% for predicting no change", "least_change_taken_as_resolved": "4%"}, "mean coordination number": {"bar": "missed, with an error in a change of 13% (15% among films), against a bar of 10% and 69% for predicting no change", "least_change_taken_as_resolved": "17%"}}, "failed": {"Tauc gap, between like materials": "an error in a change of 29%, against a bar of 9% and 24% for predicting no change"}}, "atoms_in_the_cell": {"Ge": 44, "Sb": 26, "Se": 33}, "density_g_per_cm3": 5.231, "youngs_modulus_gpa": 36.234, "mean_coordination": 3.146, "mean_bond_length_angstrom": 2.578, "formation_energy_ev_per_atom": -0.006, "bulk_modulus_gpa": 26.788, "shear_modulus_gpa": 14.214, "failures": [], "structure_from_the_learned_potential": {"cubic_cell_side_angstrom": 14.117, "positions_angstrom": {"Ge": [[13.843, 5.132, 3.887], [9.484, 3.48, 13.886], [0.206, 10.831, 0.172], [4.808, 13.017, 7.558], [12.591, 7.224, 13.409], [13.683, 4.669, 6.281], [9.52, 1.09, 12.897], [3.144, 10.639, 4.544], [4.231, 3.985, 1.714], [0.705, 8.025, 10.575], [7.82, 7.246, 13.463], [12.759, 6.668, 11.019], [8.125, 9.468, 0.448], [2.045, 3.403, 0.701], [5.553, 0.514, 10.781], [2.662, 10.824, 9.495], [9.539, 7.59, 6.344], [0.308, 3.158, 2.483], [7.439, 4.11, 5.618], [8.151, 0.543, 7.193], [11.467, 2.401, 8.664], [6.971, 7.865, 6.198], [7.312, 10.231, 5.481], [4.11, 8.77, 10.007], [8.909, 6.58, 11.354], [5.693, 2.431, 5.02], [0.85, 7.976, 5.455], [2.466, 0.124, 2.17], [11.408, 4.025, 6.83], [12.115, 9.602, 13.842], [6.827, 5.915, 10.115], [6.808, 0.873, 3.5], [8.133, 0.733, 10.874], [9.049, 12.444, 7.787], [9.001, 10.553, 11.094], [13.154, 1.097, 2.987], [3.823, 3.88, 4.221], [11.208, 6.188, 0.983], [9.048, 2.035, 8.972], [5.749, 2.441, 0.443], [5.361, 6.755, 13.262], [10.258, 5.898, 7.986], [12.212, 6.919, 3.173], [5.733, 1.109, 7.076]], "Sb": [[0.267, 12.121, 11.547], [11.021, 12.496, 1.778], [4.755, 4.841, 11.474], [8.014, 4.427, 8.261], [5.429, 13.991, 13.836], [0.071, 10.28, 9.267], [10.686, 7.866, 9.809], [13.199, 9.47, 4.042], [11.294, 11.879, 6.372], [9.949, 3.79, 4.546], [9.144, 0.752, 4.765], [13.376, 2.031, 12.67], [8.299, 13.585, 0.542], [12.617, 3.967, 10.583], [1.694, 3.389, 7.195], [12.902, 0.14, 8.793], [9.465, 12.09, 4.196], [4.491, 9.214, 12.691], [0.904, 0.852, 10.579], [0.55, 0.715, 6.597], [1.643, 8.796, 12.95], [0.832, 6.664, 0.514], [0.142, 12.858, 2.45], [4.104, 10.167, 2.002], [0.832, 11.998, 5.081], [4.909, 13.106, 2.405]], "Se": [[5.076, 2.23, 9.028], [1.088, 3.619, 9.702], [6.747, 9.694, 2.379], [9.552, 12.846, 10.111], [10.345, 9.48, 1.45], [11.357, 9.255, 6.579], [11.768, 3.883, 0.798], [2.269, 1.12, 14.071], [10.02, 6.564, 4.193], [7.725, 11.379, 13.138], [11.077, 1.01, 1.917], [4.577, 6.323, 1.35], [1.467, 4.643, 12.902], [2.869, 11.952, 11.597], [12.522, 1.374, 5.281], [1.772, 6.334, 4.013], [6.688, 3.309, 12.519], [8.754, 5.993, 1.117], [7.863, 10.414, 7.876], [6.36, 6.051, 4.732], [0.936, 9.295, 2.114], [11.368, 10.665, 11.863], [2.879, 8.963, 6.255], [6.1, 7.79, 8.775], [9.922, 4.399, 11.597], [2.158, 1.977, 3.835], [5.8, 12.434, 9.601], [7.704, 2.448, 1.85], [11.628, 0.168, 12.233], [2.505, 12.598, 7.857], [2.604, 6.95, 9.581], [13.808, 6.863, 7.234], [5.235, 11.75, 5.504]]}}, "structure_relaxed_by_dft": {"cubic_cell_side_angstrom": 14.173, "positions_angstrom": {"Ge": [[13.881, 5.206, 3.856], [9.497, 3.494, 13.871], [0.109, 10.848, 0.225], [4.65, 13.072, 7.659], [12.576, 7.197, 13.466], [13.765, 4.765, 6.261], [9.6, 1.102, 12.89], [3.224, 10.695, 4.521], [4.258, 4.072, 1.739], [0.753, 8.121, 10.692], [7.891, 7.294, 13.415], [12.877, 6.656, 11.077], [8.201, 9.495, 0.43], [2.072, 3.505, 0.677], [5.522, 0.646, 10.826], [2.657, 10.985, 9.843], [9.45, 7.471, 6.345], [0.384, 3.224, 2.488], [7.497, 3.989, 5.708], [8.079, 0.294, 7.166], [11.549, 2.368, 8.609], [6.912, 7.68, 6.147], [7.234, 10.145, 5.602], [4.422, 9.11, 9.962], [8.966, 6.62, 11.28], [5.733, 2.371, 5.027], [0.917, 8.044, 5.538], [2.512, 0.147, 2.068], [11.502, 4.12, 6.897], [12.09, 9.572, 13.905], [6.906, 5.904, 9.964], [7.008, 0.902, 3.543], [8.139, 0.696, 10.906], [8.851, 12.218, 7.904], [8.861, 10.481, 11.331], [13.256, 1.183, 2.987], [3.878, 3.954, 4.275], [11.236, 6.127, 1.007], [9.143, 1.773, 8.906], [5.78, 2.57, 0.445], [5.395, 6.933, 13.251], [10.216, 5.875, 8.05], [12.208, 7.014, 3.184], [5.686, 1.049, 7.097]], "Sb": [[0.165, 12.305, 11.786], [11.183, 12.612, 1.85], [4.833, 5.002, 11.469], [8.102, 4.193, 8.353], [5.536, 14.163, 13.902], [0.017, 10.434, 9.521], [10.814, 7.858, 9.8], [13.375, 9.656, 4.174], [11.078, 11.72, 6.417], [10.048, 3.748, 4.644], [9.312, 0.611, 4.844], [13.445, 2.015, 12.644], [8.343, 13.72, 0.567], [12.647, 3.939, 10.587], [1.737, 3.576, 7.239], [13.089, 0.206, 8.658], [9.426, 12.031, 4.1], [4.418, 9.404, 12.805], [0.94, 0.84, 10.586], [0.798, 0.881, 6.581], [1.634, 8.902, 13.084], [0.779, 6.724, 0.546], [0.103, 12.946, 2.396], [4.413, 10.431, 1.862], [0.843, 12.026, 5.002], [5.088, 13.349, 2.427]], "Se": [[5.177, 2.348, 8.999], [1.094, 3.771, 9.724], [6.74, 9.356, 2.365], [9.423, 12.72, 10.216], [10.388, 9.509, 1.516], [11.25, 9.114, 6.593], [11.832, 3.864, 0.639], [2.35, 1.244, 14.055], [9.999, 6.432, 4.194], [7.563, 11.481, 13.321], [11.12, 1.032, 1.986], [4.684, 6.4, 1.313], [1.446, 4.766, 12.954], [2.785, 12.233, 11.949], [12.743, 1.42, 5.314], [1.805, 6.408, 4.057], [6.748, 3.505, 12.611], [8.784, 6.117, 1.105], [7.615, 10.199, 8.042], [6.51, 5.879, 4.573], [0.839, 9.312, 2.179], [11.236, 10.699, 11.999], [2.985, 9.028, 6.257], [5.722, 6.913, 8.131], [9.859, 4.346, 11.467], [2.216, 1.98, 3.754], [5.718, 12.566, 9.701], [7.773, 2.488, 1.854], [11.698, 0.148, 12.175], [2.37, 12.594, 8.047], [2.782, 7.249, 9.746], [13.938, 6.934, 7.319], [5.222, 11.807, 5.61]]}}, "run_times": ["melt and quench on a learned NEP in LAMMPS, and an anneal on PET-MAD-S 1.6, 6 runs (97 to 103 atoms): 904 to 1,416 s each on 4 vCPUs (AMD EPYC).", "r²SCAN+rVV10 relaxation in VASP, 6 runs (97 to 103 atoms): 463 to 1,242 s each on 16 vCPUs (AMD EPYC, Intel Xeon).", "r²SCAN response to a field in VASP, 3 runs (97 to 103 atoms): 1,578 to 3,289 s each on 16 vCPUs (AMD EPYC, Intel Xeon).", "r²SCAN+rVV10 force constants in VASP, 3 runs (97 to 103 atoms): 327 to 607 s each on 16 vCPUs (AMD EPYC, Intel Xeon).", "r²SCAN+rVV10 elastic constants in VASP, 6 runs (97 to 103 atoms): 616 to 996 s each on 16 vCPUs (AMD EPYC, Intel Xeon).", "HSE06 levels in VASP, 4 runs (97 to 103 atoms): 123 to 214 s each on 16 vCPUs (AMD EPYC, Intel Xeon).", "r²SCAN optical spectrum in VASP, 4 runs (97 to 103 atoms): 277 to 616 s each on 16 vCPUs (AMD EPYC, Intel Xeon).", "r²SCAN response to a field in VASP, with no result: 83 s on 16 vCPUs (Intel Xeon)."]}